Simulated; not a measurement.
{"formula": "Zr2CoPt3Si4", "space_group": "P-4m2", "property": "magnetocrystalline anisotropy and orbital moments", "method": {"name": "r²SCAN with spin–orbit coupling, in the projected form, by second variation, summed by tetrahedra", "program": "dft", "known_error": "On 20 ferromagnetic metals in our tests, given their measured structures and orders, it had the measured easy direction for 16 and the anisotropy constant within a factor of two for 10, but another order can reverse its sign. r²SCAN has no unique form for spins that can tilt. On 60 random magnets with small cells, in the DFT code but with smearing, older PAW data and coarser k-meshes, the spin–orbit part in its multicollinear form, which we trust less, differed from the projected form's by a median of 21%, and had the other sign for 6. In the projected form, second variation came within 10% of self-consistent runs for 56 of the 58 of those that had both."}, "notes": ["In the calculated order, spins are opposed in half of the Co–Co pairs at 3.82 Å and in all at 5.40 Å. The real crystal's pattern can be another.", "With so heavy an element, second variation can be a third off a self-consistent result.", "The anisotropy is for 0 K, and includes the dipolar energy. We haven't tested the orbital moments against measurements.", "The remaining notes are on the crystal's structure and ground state.", "r²SCAN puts the magnetic metals Cr, Fe and Co too low in energy beside many of their compounds, so one that has been made can seem unstable, most of all where that element is among its competing phases.", "r²SCAN can give a metal moments that are too large, or that the real one lacks, and can choose the wrong order."], "values": {"anisotropy_constant_MJ_per_m3": -0.58, "anisotropy_energy_meV_per_magnetic_atom": -0.56, "easy_plane_at_right_angles_to": "c", "direction_is_clear_of_the_k_point_error": true, "orbital_moments_μB": {"spins along c": {"Zr": 0.0, "Co": 0.023}, "spins along a": {"Zr": 0.004, "Co": 0.026}}}, "structure": {"cell": {"a": 3.821, "c": 10.63}, "sites": [["Zr", "2g", 0, 0.5, 0.2184], ["Co", "1a", 0, 0, 0], ["Pt", "1b", 0.5, 0.5, 0], ["Pt", "2g", 0, 0.5, 0.6412], ["Si", "1c", 0.5, 0.5, 0.5], ["Si", "1d", 0, 0, 0.5], ["Si", "2g", 0, 0.5, 0.8644]], "relaxed_in": "r²SCAN", "starting_structure": "a calculated one from the Alexandria database"}, "ground_state": {"method": "r²SCAN", "program": "dft", "energy_above_hull_meV_per_atom": 26, "magnetic_order": "antiferromagnetic"}, "notes_on_the_results": {"notes": ["Spin–orbit coupling is added to the collinear state by second variation. In r²SCAN the spin moments within atomic spheres are Zr ±0.03 and 0.00; Co ±0.99 μB.", "The spins lie in the plane at right angles to c. Along c they cost 0.56 meV per magnetic atom more, so K = −0.58 MJ/m³, to within about 0.08 from the k-points and how they are summed. The order has less symmetry than the crystal, and this is for the domain whose spins are reversed by the shortest step along b and kept by that along a.", "In meV per magnetic atom, the energy along a less that along c is made of −0.40 from spin–orbit coupling in second variation with smearing, −0.16 from removing the smearing and +0.00 from the dipolar fields between the atoms (without a sample's shape). Half the change in each element's spin–orbit energy is Zr −0.04, Co −0.07, Pt −0.11, Si +0.00. That splits what two elements cause together equally between them, and would add up to the first part if second order were exact. Here the shares add up to −0.22, which is far from it, so they are at best a rough guide to which element causes the anisotropy.", "Orbital moments are means over a site's atoms, projected on orthogonalised (Löwdin) atomic orbitals, in second variation, and positive where parallel to the atom's spin.", "The dipolar part is summed over the spin density of the run without spin–orbit coupling. It leaves out each atom's field on itself, taking an atom to be all the points that lie nearest to it.", "In its projected form, r²SCAN sees the spin density only along the direction that is being tested, so a tilt of the spins away from that direction has no exchange field.", "The finest k-mesh has 4,374 points. The directions' energies are summed on it by tetrahedra, which have no smearing but converge more slowly with the k-mesh. The density, the spin and orbital moments and the elements' shares have a Gaussian smearing of 0.1 eV. The PAW data and the cutoff, of 627 eV, are the defaults of the DFT code."]}, "run_times": {"this_property": ["r²SCAN single point (20 atoms, 162 k-points, spin-polarised): 2.1 min on 8 vCPUs (Intel Xeon).", "NumPy and SciPy, dipolar sum over the spin density: 12 s on 8 vCPUs (Intel Xeon).", "r²SCAN single point with force-theorem magnetic anisotropy, continued from the converged state, 2 runs (20 atoms, 162 k-points, spin-polarised): 13 min (1,296-point k-mesh for the non-self-consistent bands) and 29 min (4,374-point k-mesh for the non-self-consistent bands) on 8 vCPUs (Intel Xeon).", "Together these used 6.0 vCPU-hours."]}}